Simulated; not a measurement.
{"formula": "Ca2IrPd3Sb4", "space_group": "P-4m2", "property": "Bader charges", "method": {"name": "r²SCAN, with Bader's analysis of the density", "program": "our DFT code", "known_error": "In our tests on over 100 crystals, our DFT code's and VASP's mean charges of an element differed by 0.01 e in the median, and by about 0.3 e at most, in perchlorates, where our DFT code's match a calculation with all the electrons."}, "notes": ["Sites are numbered by element in the order of the structure's list, and are given only where an element's atoms differ by 0.05 e or more.", "A Bader charge is not an oxidation state: in a salt it's usually smaller, and in an alloy it also counts how the atoms share the space.", "Our own script averages the atoms' charges, and gives any maximum of the density on a bond between two like atoms of a non-metal or metalloid to those atoms.", "Electrons between the atoms, as in an electride, count as an atom's unless the density has a maximum there.", "The values leave out spin–orbit coupling."], "values": {"mean_charges_e": {"Ca": 1.47, "Ir": -1.02, "Pd": -0.71, "Sb": 0.05}, "charges_of_unlike_sites_e": {"Pd1": -0.53, "Pd2": -0.8}, "mean_basin_volumes_Å3": {"Ca": 15.0, "Ir": 25.3, "Pd": 22.6, "Sb": 25.1}}, "structure": {"cell": {"a": 4.526, "c": 10.902}, "sites": [["Ca", "2g", 0, 0.5, 0.2355], ["Ir", "1a", 0, 0, 0], ["Pd", "1b", 0.5, 0.5, 0], ["Pd", "2g", 0, 0.5, 0.6365], ["Sb", "1c", 0.5, 0.5, 0.5], ["Sb", "1d", 0, 0, 0.5], ["Sb", "2g", 0, 0.5, 0.8729]], "relaxed_in": "r²SCAN", "starting_structure": "a calculated one from the Alexandria database"}, "ground_state": {"method": "r²SCAN", "program": "our DFT code", "energy_above_hull_meV_per_atom": 109, "magnetic_order": "none"}, "run_times": {"this_property": ["Our DFT code, r²SCAN single point with Bader charges (10 atoms, 384 k-points): 66 s on 4 vCPUs (Intel Xeon)."]}}